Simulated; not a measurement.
{"formula": "Be4Si2O7(OH)2", "space_group": "Cmc2_1", "property": "infrared spectrum", "method": {"name": "r²SCAN, from the harmonic vibrations at Γ and the Born charges", "program": "dft", "known_error": "In our tests of r²SCAN on 200 measured infrared and Raman lines of 41 crystals, half of the frequencies were within 1.6% and nine in ten within 7%, soft ones worst, but no intensity was compared with a measurement."}, "notes": ["By symmetry, the optical modes are 23A2, seen in Raman spectra alone; and 27A1 + 22B1 + 27B2, seen in both Raman and infrared spectra.", "Only a few kinds of bond are examined in naming a mode's motion, so it may also stretch others.", "The lines are at their harmonic, transverse frequencies. Stability away from Γ wasn't calculated. Intensities are areas, averaged over directions and for a mole of the formula as it's written. A relative one has the largest as 100, and is null where symmetry forbids the line. Brackets give the direction of the field that is absorbed. Only the main shares of the kinetic energy are given.", "Harmonic stretches of bonds to H lie several per cent above the real ones.", "The remaining notes are on the crystal's structure and ground state.", "The gap in r²SCAN is typically 20 to 30% too narrow, by our tests."], "caution": "Some of these results are doubtful; see the notes after them.", "values": {"infrared_active_lines": 76, "strongest_line_cm-1": 931, "its_intensity_km_per_mol": 1166, "total_intensity_km_per_mol": 12822, "highest_polar_longitudinal_frequency_cm-1": 3734, "lines": [{"frequency_cm-1": 178, "symmetry": "A2", "relative_intensity": null, "raman_active": true, "kinetic_energy": "O 62%, Si 28%"}, {"frequency_cm-1": 184, "symmetry": "B2 (∥ b)", "relative_intensity": 0, "raman_active": true, "kinetic_energy": "O 86%", "motion": "shifts OH groups"}, {"frequency_cm-1": 184, "symmetry": "B1 (∥ a)", "relative_intensity": 0, "raman_active": true, "kinetic_energy": "O 62%, Si 24%"}, {"frequency_cm-1": 185, "symmetry": "A1 (∥ c)", "relative_intensity": 0, "raman_active": true, "kinetic_energy": "O 90%", "motion": "shifts OH groups"}, {"frequency_cm-1": 196, "symmetry": "B2 (∥ b)", "relative_intensity": 1, "raman_active": true, "kinetic_energy": "O 82%", "motion": "shifts OH groups"}, {"frequency_cm-1": 196, "symmetry": "A2", "relative_intensity": null, "raman_active": true, "kinetic_energy": "O 60%, Si 33%"}, {"frequency_cm-1": 197, "symmetry": "A1 (∥ c)", "relative_intensity": 0, "raman_active": true, "kinetic_energy": "O 90%", "motion": "shifts OH groups"}, {"frequency_cm-1": 208, "symmetry": "A1 (∥ c)", "relative_intensity": 1, "raman_active": true, "kinetic_energy": "O 88%"}, {"frequency_cm-1": 213, "symmetry": "B2 (∥ b)", "relative_intensity": 0, "raman_active": true, "kinetic_energy": "O 86%"}, {"frequency_cm-1": 220, "symmetry": "B2 (∥ b)", "relative_intensity": 0, "raman_active": true, "kinetic_energy": "O 89%"}, {"frequency_cm-1": 223, "symmetry": "B1 (∥ a)", "relative_intensity": 0, "raman_active": true, "kinetic_energy": "O 71%, Si 16%"}, {"frequency_cm-1": 233, "symmetry": "A1 (∥ c)", "relative_intensity": 0, "raman_active": true, "kinetic_energy": "O 92%"}, {"frequency_cm-1": 233, "symmetry": "A2", "relative_intensity": null, "raman_active": true, "kinetic_energy": "O 57%, Si 25%, Be 17%"}, {"frequency_cm-1": 243, "symmetry": "A1 (∥ c)", "relative_intensity": 0, "raman_active": true, "kinetic_energy": "O 74%"}, {"frequency_cm-1": 247, "symmetry": "B1 (∥ a)", "relative_intensity": 0, "raman_active": true, "kinetic_energy": "O 52%, Be 25%, Si 22%"}, {"frequency_cm-1": 283, "symmetry": "A2", "relative_intensity": null, "raman_active": true, "kinetic_energy": "O 79%, Be 16%"}, {"frequency_cm-1": 301, "symmetry": "A1 (∥ c)", "relative_intensity": 2, "raman_active": true, "kinetic_energy": "O 79%"}, {"frequency_cm-1": 304, "symmetry": "B2 (∥ b)", "relative_intensity": 0, "raman_active": true, "kinetic_energy": "O 82%"}, {"frequency_cm-1": 312, "symmetry": "B2 (∥ b)", "relative_intensity": 0, "raman_active": true, "kinetic_energy": "O 81%"}, {"frequency_cm-1": 334, "symmetry": "A1 (∥ c)", "relative_intensity": 0, "raman_active": true, "kinetic_energy": "O 83%"}, {"frequency_cm-1": 340, "symmetry": "B2 (∥ b)", "relative_intensity": 6, "raman_active": true, "kinetic_energy": "O 90%"}, {"frequency_cm-1": 354, "symmetry": "B1 (∥ a)", "relative_intensity": 0, "raman_active": true, "kinetic_energy": "O 77%, Si 16%"}, {"frequency_cm-1": 362, "symmetry": "B2 (∥ b)", "relative_intensity": 3, "raman_active": true, "kinetic_energy": "O 89%"}, {"frequency_cm-1": 363, "symmetry": "A1 (∥ c)", "relative_intensity": 2, "raman_active": true, "kinetic_energy": "O 82%"}, {"frequency_cm-1": 367, "symmetry": "A2", "relative_intensity": null, "raman_active": true, "kinetic_energy": "O 73%, Be 16%"}, {"frequency_cm-1": 387, "symmetry": "B1 (∥ a)", "relative_intensity": 0, "raman_active": true, "kinetic_energy": "O 54%, Si 28%, Be 17%"}, {"frequency_cm-1": 394, "symmetry": "A1 (∥ c)", "relative_intensity": 4, "raman_active": true, "kinetic_energy": "O 79%"}, {"frequency_cm-1": 398, "symmetry": "A2", "relative_intensity": null, "raman_active": true, "kinetic_energy": "O 59%, Si 28%"}, {"frequency_cm-1": 419, "symmetry": "B2 (∥ b)", "relative_intensity": 11, "raman_active": true, "kinetic_energy": "O 67%"}, {"frequency_cm-1": 419, "symmetry": "A2", "relative_intensity": null, "raman_active": true, "kinetic_energy": "O 68%, Be 26%"}, {"frequency_cm-1": 429, "symmetry": "B1 (∥ a)", "relative_intensity": 10, "raman_active": true, "kinetic_energy": "O 73%"}, {"frequency_cm-1": 443, "symmetry": "A1 (∥ c)", "relative_intensity": 3, "raman_active": true, "kinetic_energy": "O 63%, Si 17%, H 15%"}, {"frequency_cm-1": 447, "symmetry": "B2 (∥ b)", "relative_intensity": 1, "raman_active": true, "kinetic_energy": "H 68%, O 22%", "motion": "turns OH groups"}, {"frequency_cm-1": 451, "symmetry": "A1 (∥ c)", "relative_intensity": 5, "raman_active": true, "kinetic_energy": "H 65%, O 23%", "motion": "turns OH groups"}, {"frequency_cm-1": 453, "symmetry": "A2", "relative_intensity": null, "raman_active": true, "kinetic_energy": "O 55%, Be 21%, Si 21%"}, {"frequency_cm-1": 463, "symmetry": "B2 (∥ b)", "relative_intensity": 0, "raman_active": true, "kinetic_energy": "O 72%"}, {"frequency_cm-1": 491, "symmetry": "A2", "relative_intensity": null, "raman_active": true, "kinetic_energy": "O 48%, Be 36%"}, {"frequency_cm-1": 493, "symmetry": "B1 (∥ a)", "relative_intensity": 1, "raman_active": true, "kinetic_energy": "O 64%, Be 25%"}, {"frequency_cm-1": 505, "symmetry": "A1 (∥ c)", "relative_intensity": 0, "raman_active": true, "kinetic_energy": "O 69%, Be 24%"}, {"frequency_cm-1": 524, "symmetry": "B1 (∥ a)", "relative_intensity": 4, "raman_active": true, "kinetic_energy": "O 54%, Be 28%, Si 16%"}, {"frequency_cm-1": 539, "symmetry": "A2", "relative_intensity": null, "raman_active": true, "kinetic_energy": "O 51%, Be 29%, Si 16%"}, {"frequency_cm-1": 540, "symmetry": "B2 (∥ b)", "relative_intensity": 0, "raman_active": true, "kinetic_energy": "O 67%, Be 25%"}, {"frequency_cm-1": 540, "symmetry": "A1 (∥ c)", "relative_intensity": 7, "raman_active": true, "kinetic_energy": "O 60%, Be 21%, Si 17%"}, {"frequency_cm-1": 542, "symmetry": "B1 (∥ a)", "relative_intensity": 24, "raman_active": true, "kinetic_energy": "O 56%, Be 28%, Si 16%"}, {"frequency_cm-1": 579, "symmetry": "B2 (∥ b)", "relative_intensity": 1, "raman_active": true, "kinetic_energy": "O 49%, Be 28%, Si 16%"}, {"frequency_cm-1": 583, "symmetry": "A1 (∥ c)", "relative_intensity": 0, "raman_active": true, "kinetic_energy": "O 54%, Be 28%"}, {"frequency_cm-1": 614, "symmetry": "B2 (∥ b)", "relative_intensity": 0, "raman_active": true, "kinetic_energy": "O 81%"}, {"frequency_cm-1": 631, "symmetry": "A2", "relative_intensity": null, "raman_active": true, "kinetic_energy": "O 64%, Be 28%"}, {"frequency_cm-1": 643, "symmetry": "B1 (∥ a)", "relative_intensity": 4, "raman_active": true, "kinetic_energy": "O 65%, Be 19%"}, {"frequency_cm-1": 651, "symmetry": "A1 (∥ c)", "relative_intensity": 1, "raman_active": true, "kinetic_energy": "H 63%, Be 18%, O 15%", "motion": "turns OH groups"}, {"frequency_cm-1": 661, "symmetry": "B2 (∥ b)", "relative_intensity": 31, "raman_active": true, "kinetic_energy": "H 65%, O 16%", "motion": "turns OH groups"}, {"frequency_cm-1": 695, "symmetry": "B2 (∥ b)", "relative_intensity": 53, "raman_active": true, "kinetic_energy": "O 44%, Be 37%", "motion": "stretches Be–O"}, {"frequency_cm-1": 698, "symmetry": "A2", "relative_intensity": null, "raman_active": true, "kinetic_energy": "Be 58%, O 37%", "motion": "stretches Be–O"}, {"frequency_cm-1": 699, "symmetry": "A1 (∥ c)", "relative_intensity": 22, "raman_active": true, "kinetic_energy": "O 47%, Be 35%, Si 17%", "motion": "stretches Be–O"}, {"frequency_cm-1": 700, "symmetry": "B1 (∥ a)", "relative_intensity": 28, "raman_active": true, "kinetic_energy": "Be 61%, O 38%", "motion": "stretches Be–O"}, {"frequency_cm-1": 709, "symmetry": "A2", "relative_intensity": null, "raman_active": true, "kinetic_energy": "O 50%, Be 46%", "motion": "stretches Be–O"}, {"frequency_cm-1": 712, "symmetry": "B2 (∥ b)", "relative_intensity": 83, "raman_active": true, "kinetic_energy": "O 47%, Be 39%", "motion": "stretches Be–O"}, {"frequency_cm-1": 713, "symmetry": "B1 (∥ a)", "relative_intensity": 0, "raman_active": true, "kinetic_energy": "Be 54%, O 41%", "motion": "stretches Be–O"}, {"frequency_cm-1": 722, "symmetry": "A1 (∥ c)", "relative_intensity": 81, "raman_active": true, "kinetic_energy": "Be 58%, O 34%", "motion": "stretches Be–O"}, {"frequency_cm-1": 726, "symmetry": "A1 (∥ c)", "relative_intensity": 11, "raman_active": true, "kinetic_energy": "Be 42%, O 26%, H 22%", "motion": "stretches Be–O"}, {"frequency_cm-1": 730, "symmetry": "B1 (∥ a)", "relative_intensity": 25, "raman_active": true, "kinetic_energy": "Be 62%, O 34%", "motion": "stretches Be–O"}, {"frequency_cm-1": 736, "symmetry": "A2", "relative_intensity": null, "raman_active": true, "kinetic_energy": "Be 64%, O 33%", "motion": "stretches Be–O"}, {"frequency_cm-1": 747, "symmetry": "B1 (∥ a)", "relative_intensity": 31, "raman_active": true, "kinetic_energy": "Be 71%, O 21%", "motion": "stretches Be–O"}, {"frequency_cm-1": 750, "symmetry": "A1 (∥ c)", "relative_intensity": 56, "raman_active": true, "kinetic_energy": "Be 72%, O 21%", "motion": "stretches Be–O"}, {"frequency_cm-1": 759, "symmetry": "B1 (∥ a)", "relative_intensity": 26, "raman_active": true, "kinetic_energy": "Be 62%, O 32%", "motion": "stretches Be–O"}, {"frequency_cm-1": 760, "symmetry": "A2", "relative_intensity": null, "raman_active": true, "kinetic_energy": "Be 71%, O 22%", "motion": "stretches Be–O"}, {"frequency_cm-1": 765, "symmetry": "B2 (∥ b)", "relative_intensity": 0, "raman_active": true, "kinetic_energy": "Be 75%", "motion": "stretches Be–O"}, {"frequency_cm-1": 769, "symmetry": "A1 (∥ c)", "relative_intensity": 7, "raman_active": true, "kinetic_energy": "Be 48%, O 47%", "motion": "stretches Be–O"}, {"frequency_cm-1": 778, "symmetry": "B2 (∥ b)", "relative_intensity": 30, "raman_active": true, "kinetic_energy": "Be 77%", "motion": "stretches Be–O"}, {"frequency_cm-1": 784, "symmetry": "A1 (∥ c)", "relative_intensity": 23, "raman_active": true, "kinetic_energy": "Be 77%, O 17%", "motion": "stretches Be–O"}, {"frequency_cm-1": 786, "symmetry": "A2", "relative_intensity": null, "raman_active": true, "kinetic_energy": "Be 58%, O 40%", "motion": "stretches Be–O"}, {"frequency_cm-1": 808, "symmetry": "A2", "relative_intensity": null, "raman_active": true, "kinetic_energy": "Be 62%, O 30%", "motion": "stretches Be–O"}, {"frequency_cm-1": 814, "symmetry": "B2 (∥ b)", "relative_intensity": 13, "raman_active": true, "kinetic_energy": "Be 73%, O 20%", "motion": "stretches Be–O"}, {"frequency_cm-1": 833, "symmetry": "A1 (∥ c)", "relative_intensity": 14, "raman_active": true, "kinetic_energy": "Be 74%, O 18%", "motion": "stretches Be–O"}, {"frequency_cm-1": 836, "symmetry": "B1 (∥ a)", "relative_intensity": 42, "raman_active": true, "kinetic_energy": "Be 51%, O 47%", "motion": "stretches Be–O"}, {"frequency_cm-1": 840, "symmetry": "B2 (∥ b)", "relative_intensity": 0, "raman_active": true, "kinetic_energy": "Be 56%, O 30%", "motion": "stretches Be–O"}, {"frequency_cm-1": 893, "symmetry": "B1 (∥ a)", "relative_intensity": 39, "raman_active": true, "kinetic_energy": "O 84%", "motion": "stretches Si–O"}, {"frequency_cm-1": 893, "symmetry": "A2", "relative_intensity": null, "raman_active": true, "kinetic_energy": "O 88%", "motion": "stretches Si–O"}, {"frequency_cm-1": 895, "symmetry": "B2 (∥ b)", "relative_intensity": 8, "raman_active": true, "kinetic_energy": "Be 56%, O 26%, Si 17%", "motion": "stretches Be–O"}, {"frequency_cm-1": 931, "symmetry": "A2", "relative_intensity": null, "raman_active": true, "kinetic_energy": "O 64%, Si 33%", "motion": "stretches Si–O"}, {"frequency_cm-1": 931, "symmetry": "A1 (∥ c)", "relative_intensity": 100, "raman_active": true, "kinetic_energy": "O 64%, Si 35%", "motion": "stretches Si–O"}, {"frequency_cm-1": 933, "symmetry": "B2 (∥ b)", "relative_intensity": 99, "raman_active": true, "kinetic_energy": "O 62%, Si 33%", "motion": "stretches Si–O"}, {"frequency_cm-1": 943, "symmetry": "B1 (∥ a)", "relative_intensity": 11, "raman_active": true, "kinetic_energy": "O 64%, Si 29%", "motion": "stretches Si–O"}, {"frequency_cm-1": 951, "symmetry": "B2 (∥ b)", "relative_intensity": 0, "raman_active": true, "kinetic_energy": "O 57%, Si 34%", "motion": "stretches Si–O"}, {"frequency_cm-1": 954, "symmetry": "A2", "relative_intensity": null, "raman_active": true, "kinetic_energy": "O 59%, Si 33%", "motion": "stretches Si–O"}, {"frequency_cm-1": 971, "symmetry": "B1 (∥ a)", "relative_intensity": 0, "raman_active": true, "kinetic_energy": "O 58%, Si 36%", "motion": "stretches Si–O"}, {"frequency_cm-1": 993, "symmetry": "A1 (∥ c)", "relative_intensity": 3, "raman_active": true, "kinetic_energy": "O 58%, Si 30%", "motion": "stretches Si–O"}, {"frequency_cm-1": 1015, "symmetry": "B2 (∥ b)", "relative_intensity": 0, "raman_active": true, "kinetic_energy": "O 60%, Be 26%", "motion": "stretches Si–O and Be–O"}, {"frequency_cm-1": 1031, "symmetry": "A1 (∥ c)", "relative_intensity": 0, "raman_active": true, "kinetic_energy": "O 53%, Si 38%", "motion": "stretches Si–O"}, {"frequency_cm-1": 1092, "symmetry": "A2", "relative_intensity": null, "raman_active": true, "kinetic_energy": "H 63%, O 27%", "motion": "turns OH groups"}, {"frequency_cm-1": 1096, "symmetry": "A2", "relative_intensity": null, "raman_active": true, "kinetic_energy": "H 50%, O 39%", "motion": "stretches Si–O"}, {"frequency_cm-1": 1100, "symmetry": "B1 (∥ a)", "relative_intensity": 14, "raman_active": true, "kinetic_energy": "H 78%", "motion": "turns OH groups"}, {"frequency_cm-1": 1104, "symmetry": "B1 (∥ a)", "relative_intensity": 92, "raman_active": true, "kinetic_energy": "H 48%, O 39%", "motion": "stretches Si–O"}, {"frequency_cm-1": 1180, "symmetry": "B1 (∥ a)", "relative_intensity": 0, "raman_active": true, "kinetic_energy": "O 41%, H 38%", "motion": "stretches Si–O"}, {"frequency_cm-1": 1196, "symmetry": "A2", "relative_intensity": null, "raman_active": true, "kinetic_energy": "H 48%, O 34%", "motion": "stretches Si–O"}, {"frequency_cm-1": 3686, "symmetry": "B2 (∥ b)", "relative_intensity": 4, "raman_active": true, "kinetic_energy": "H 94%", "motion": "stretches O–H"}, {"frequency_cm-1": 3686, "symmetry": "A1 (∥ c)", "relative_intensity": 25, "raman_active": true, "kinetic_energy": "H 94%", "motion": "stretches O–H"}, {"frequency_cm-1": 3729, "symmetry": "B2 (∥ b)", "relative_intensity": 26, "raman_active": true, "kinetic_energy": "H 94%", "motion": "stretches O–H"}, {"frequency_cm-1": 3730, "symmetry": "A1 (∥ c)", "relative_intensity": 2, "raman_active": true, "kinetic_energy": "H 94%", "motion": "stretches O–H"}]}, "structure": {"cell": {"a": 8.703, "b": 15.224, "c": 4.564}, "sites": [["Be", "8b", 0.1723, 0.0528, 0], ["Be", "8b", 0.1737, 0.2797, 0.4949], ["H", "4a", 0, 0.1336, 0.7932], ["H", "4a", 0, 0.1997, 0.2804], ["Si", "8b", 0.1749, 0.3859, 0.9966], ["O", "4a", 0, 0.089, 0.9438], ["O", "4a", 0, 0.2439, 0.433], ["O", "4a", 0, 0.4159, 0.9345], ["O", "8b", 0.2065, 0.2905, 0.8448], ["O", "8b", 0.2085, 0.0429, 0.3499], ["O", "8b", 0.2098, 0.3757, 0.345]], "relaxed_in": "r²SCAN", "starting_structure": "a measured one from the Crystallography Open Database"}, "ground_state": {"method": "r²SCAN", "program": "dft", "energy_above_hull_meV_per_atom": 0, "magnetic_order": "none"}, "notes_on_the_results": {"notes": ["The second strongest line, at 933 cm⁻¹, is 99% as strong as the strongest, so a small error could make them change places.", "The Born charges, as means over directions and each element's atoms, are 1.87 for Be, 0.46 for H, 3.19 for Si and −1.64 for O. A line's dipole needn't follow from the mean Born charges, since their principal values run from −2.82 to −1.06 for O."]}, "run_times": {"this_property": ["r²SCAN DFPT Γ-point phonons, permittivity and Born charges with their ground state (34 atoms, 32 k-points, further k-points of its own for the field's response): 64 s on 16 vCPUs (AMD EPYC)."]}}